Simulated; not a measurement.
{"material": "amorphous Sb₅Se₇₂Te₂₃", "family": "infrared chalcogenide glasses", "design": {"base": "Se", "second": "Te", "second_percent": 23, "third": "Sb", "third_percent": 5, "fourth": null, "fourth_percent": 0}, "nominal_atomic_percent": {"Sb": 5.0, "Se": 72.0, "Te": 23.0}, "method": "One cell of this glass, which learned potentials quenched from the melt and DFT then relaxed. One cell's values scatter about the glass's. The melts were cooled under a load, which was chosen to bring six trial glasses near their measured densities. So fast a quench leaves more disorder than a real glass has, and the composition may really crystallise or unmix. VASP then calculated the cells in r²SCAN+rVV10 at one k-point, without spin. A cell counts as relaxed if no force is over 0.15 eV/Å. A learned potential proposes how the ions follow a strain or a field, and directions in which it slides are pinned. That can leave one cell's modulus a fifth too high. The moduli are Voigt's averages, an upper bound. Neighbours are counted within 0.4 Å of the sum of their covalent radii but not across four-membered rings, and their means are over the atoms. The mean bond length averages each kind of bond's median. The formation energy is from the elements' crystals and molecules, whose runs had their own cutoff and k-meshes, with no correction. The electrons' responses are plain r²SCAN's. The spectrum is of independent electrons on a finer mesh, with the empty bands raised by HSE06's shift. Tauc's line is fitted where α is 100,000 to 400,000 per cm. The index is at 1550 nm, from that spectrum alone. The index leaves out the defects' absorption, below the Tauc gap or under 0.25 eV in r²SCAN. A nearly gapless cell's index can be a fifth from the others'.", "check_against_measurements": {"summary": "Against measurements on chalcogenide films and glasses, this method's mean error, and its root-mean-square error in a change, were: density 3% low and 4% (32 cases, and 1 with no value); Young's modulus 14% low and 20% (32 cases); index 7% high and 11% (18 cases); dielectric constant κ 4% high and 24% (8 cases, and 2 with no value); Tauc gap 22% low and 29% (27 cases). Over amorphous materials of all sorts, they were 1% high and 2% for 50 bond lengths, and 1% high and 13% for 53 coordination numbers. Between like materials the Tauc gap did no better than predicting no change. There were too few cases to judge dielectric constant κ. No formation energy or thermal conductivity was compared.", "properties": {"density": {"bar": "met", "least_change_taken_as_resolved": "10%"}, "Young's modulus": {"bar": "missed, with an error in a change of 20%, against a bar of 13% and 44% for predicting no change", "least_change_taken_as_resolved": "22%"}, "refractive index": {"bar": "missed, with an error in a change of 11%, against a bar of 3.5% and 22% for predicting no change", "least_change_taken_as_resolved": "13%"}, "mean bond length": {"bar": "missed, with an error in a change of 2.7% among films, against a bar of 2% and 22% for predicting no change", "least_change_taken_as_resolved": "4%"}, "mean coordination number": {"bar": "missed, with an error in a change of 13% (15% among films), against a bar of 10% and 69% for predicting no change", "least_change_taken_as_resolved": "17%"}}, "failed": {"Tauc gap, between like materials": "an error in a change of 29%, against a bar of 9% and 24% for predicting no change"}}, "atoms_in_the_cell": {"Sb": 6, "Se": 73, "Te": 23}, "density_g_per_cm3": 4.971, "youngs_modulus_gpa": 16.756, "mean_coordination": 2.235, "mean_bond_length_angstrom": 2.558, "formation_energy_ev_per_atom": 0.068, "bulk_modulus_gpa": 14.249, "shear_modulus_gpa": 6.425, "failures": [], "structure_from_the_learned_potential": {"cubic_cell_side_angstrom": 14.843, "positions_angstrom": {"Sb": [[11.716, 7.939, 6.371], [13.837, 11.182, 1.608], [1.165, 6.34, 8.064], [10.637, 6.273, 1.08], [0.244, 10.362, 5.015], [14.097, 3.35, 12.531]], "Se": [[14.117, 0.023, 4.628], [1.038, 5.016, 1.349], [4.725, 0.834, 3.75], [10.916, 9.922, 1.303], [2.852, 6.182, 6.045], [0.958, 1.595, 3.818], [1.307, 1.996, 11.658], [0.346, 14.729, 11.979], [5.89, 14.824, 12.256], [5.661, 14.644, 1.88], [9.498, 13.482, 13.13], [10.661, 2.165, 4.749], [2.735, 2.173, 0.33], [1.831, 8.801, 1.817], [5.653, 4.397, 6.329], [2.836, 3.609, 2.136], [8.413, 5.51, 12.541], [8.051, 7.806, 12.123], [11.533, 1.614, 14.228], [8.694, 14.704, 4.022], [12.843, 11.277, 4.042], [10.58, 5.327, 13.437], [5.38, 12.467, 9.059], [1.279, 13.156, 7.594], [4.152, 13.68, 13.234], [9.52, 14.835, 11.143], [13.248, 8.587, 9.565], [12.137, 5.782, 7.845], [8.929, 8.076, 3.808], [13.283, 6.648, 0.252], [14.32, 8.0, 5.785], [2.723, 4.617, 9.419], [10.917, 6.658, 4.195], [7.006, 2.632, 5.563], [3.921, 9.295, 7.77], [1.64, 11.158, 13.618], [2.735, 5.527, 13.286], [1.063, 12.747, 2.167], [4.743, 5.617, 14.475], [0.009, 11.17, 7.494], [14.608, 5.562, 11.282], [9.38, 3.595, 10.104], [12.63, 13.28, 0.657], [0.202, 5.896, 3.324], [14.428, 10.153, 10.867], [5.644, 8.909, 2.742], [7.908, 5.629, 1.769], [7.766, 12.607, 9.236], [4.753, 1.742, 11.059], [12.563, 2.422, 10.584], [0.49, 1.283, 0.611], [13.192, 1.063, 6.447], [11.862, 4.027, 1.71], [14.139, 4.663, 7.182], [9.861, 8.521, 10.785], [4.295, 12.433, 5.44], [5.012, 10.078, 11.647], [7.275, 10.45, 6.066], [10.423, 12.948, 6.435], [3.176, 8.445, 5.642], [7.237, 13.192, 2.873], [0.908, 13.909, 0.016], [6.111, 1.924, 9.178], [10.005, 2.068, 8.405], [1.429, 2.95, 5.706], [10.857, 9.413, 13.832], [5.704, 3.424, 14.261], [5.248, 7.608, 8.621], [6.963, 11.192, 12.301], [12.84, 13.303, 9.662], [4.74, 13.862, 7.351], [3.055, 14.182, 4.504], [7.216, 4.023, 9.256]], "Te": [[13.34, 8.663, 13.602], [14.724, 0.317, 8.506], [8.12, 14.157, 6.52], [2.034, 8.464, 13.797], [6.841, 8.464, 0.498], [8.724, 7.027, 7.715], [3.068, 11.837, 11.615], [12.063, 0.185, 11.763], [7.008, 11.182, 0.014], [3.646, 10.467, 2.236], [9.481, 10.445, 4.784], [9.359, 0.547, 0.035], [10.254, 12.481, 1.21], [7.189, 6.446, 5.462], [8.186, 9.895, 8.393], [9.374, 3.509, 6.327], [12.236, 6.866, 11.21], [2.328, 1.731, 7.74], [12.979, 4.407, 3.984], [4.031, 6.441, 10.714], [10.865, 11.898, 8.717], [6.92, 3.315, 1.676], [1.865, 8.705, 10.828]]}}, "structure_relaxed_by_dft": {"cubic_cell_side_angstrom": 14.659, "positions_angstrom": {"Sb": [[11.486, 7.826, 6.4], [13.774, 10.953, 1.608], [1.107, 6.299, 8.036], [10.596, 6.053, 1.064], [0.27, 10.171, 5.027], [13.927, 3.383, 12.472]], "Se": [[13.992, 0.042, 4.626], [1.234, 5.119, 1.528], [4.744, 0.648, 3.491], [10.597, 9.717, 1.247], [2.864, 6.169, 6.062], [0.999, 1.675, 3.762], [1.391, 2.024, 11.624], [0.423, 14.603, 11.976], [5.785, 0.02, 12.038], [5.521, 13.969, 1.743], [9.324, 13.219, 12.79], [10.569, 1.862, 4.685], [2.686, 2.314, 0.255], [1.871, 8.745, 1.894], [5.566, 4.259, 6.161], [2.978, 3.555, 2.194], [8.351, 5.359, 12.351], [7.935, 7.648, 12.025], [11.054, 1.626, 14.155], [8.481, 14.288, 3.887], [12.631, 10.857, 3.982], [10.532, 5.179, 13.218], [5.268, 12.387, 8.944], [1.332, 12.944, 7.537], [4.084, 13.511, 13.042], [9.293, 14.626, 10.886], [13.01, 8.815, 9.503], [11.888, 5.664, 7.952], [8.805, 7.907, 3.638], [13.239, 6.478, 0.238], [14.11, 7.83, 5.88], [2.786, 4.55, 9.263], [10.819, 6.489, 4.203], [6.951, 2.576, 5.325], [4.071, 9.351, 7.595], [1.511, 11.178, 13.44], [2.743, 5.67, 13.323], [0.984, 12.499, 2.401], [5.002, 5.705, 14.124], [14.599, 11.052, 7.485], [14.552, 5.559, 11.214], [9.294, 3.514, 9.944], [12.487, 13.103, 0.706], [0.235, 5.886, 3.47], [14.189, 10.239, 10.965], [5.528, 9.267, 2.858], [7.942, 5.33, 1.73], [7.654, 12.545, 9.053], [4.626, 1.681, 10.722], [12.497, 2.502, 10.438], [0.418, 1.493, 0.624], [12.951, 1.077, 6.38], [11.861, 3.839, 1.759], [13.885, 4.567, 7.281], [9.708, 8.431, 10.662], [4.03, 12.005, 5.112], [4.982, 9.831, 11.662], [7.084, 10.209, 5.989], [10.217, 12.815, 6.341], [3.052, 8.413, 5.557], [7.081, 12.613, 2.981], [0.794, 14.042, 14.377], [6.09, 1.775, 8.904], [9.959, 1.88, 8.343], [1.452, 3.024, 5.656], [10.723, 9.328, 13.595], [5.675, 3.461, 13.815], [5.229, 7.541, 8.411], [6.923, 11.049, 11.945], [12.65, 13.22, 9.576], [4.552, 13.542, 7.093], [2.98, 13.996, 4.376], [7.136, 3.895, 8.994]], "Te": [[13.247, 8.528, 13.45], [14.649, 0.34, 8.415], [7.834, 13.836, 6.531], [2.09, 8.326, 13.719], [6.539, 8.817, 0.628], [8.569, 6.849, 7.637], [3.019, 11.568, 11.441], [11.734, 0.345, 11.641], [7.237, 11.378, 14.543], [3.317, 10.792, 2.254], [9.314, 10.239, 4.72], [8.827, 0.565, 14.527], [10.24, 12.279, 1.531], [7.083, 6.334, 5.327], [8.122, 9.691, 8.283], [9.317, 3.299, 6.226], [12.179, 6.888, 11.063], [2.422, 1.759, 7.607], [12.879, 4.321, 4.05], [3.971, 6.502, 10.474], [10.822, 11.701, 8.562], [6.941, 3.062, 1.415], [1.804, 8.706, 10.689]]}}, "run_times": ["melt and quench on a learned NEP in LAMMPS, and an anneal on PET-MAD-S 1.6, 6 runs (98 to 102 atoms): 835 to 1,178 s each on 4 vCPUs (AMD EPYC).", "r²SCAN+rVV10 relaxation in VASP, 6 runs (98 to 102 atoms): 742 to 2,820 s each on 16 vCPUs (AMD EPYC, Intel Xeon).", "r²SCAN response to a field in VASP, with no result: 156 s on 16 vCPUs (AMD EPYC).", "r²SCAN+rVV10 elastic constants in VASP, 6 runs (98 to 102 atoms): 1,113 to 1,993 s each on 16 vCPUs (AMD EPYC, Intel Xeon).", "HSE06 levels in VASP, 4 runs (98 to 102 atoms): 275 to 364 s each on 16 vCPUs (AMD EPYC).", "r²SCAN optical spectrum in VASP, 4 runs (98 to 102 atoms): 565 to 953 s each on 16 vCPUs (AMD EPYC, Intel Xeon).", "r²SCAN response to a field in VASP, 3 runs (98 to 102 atoms): 1,484 to 5,914 s each on 16 vCPUs (AMD EPYC, Intel Xeon).", "r²SCAN+rVV10 force constants in VASP, 3 runs (98 to 102 atoms): 570 to 1,083 s each on 16 vCPUs (AMD EPYC)."]}